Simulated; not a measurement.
{"formula": "ScAl(BO3)2", "space_group": "R-3", "property": "refractive index and optical absorption", "method": {"name": "r²SCAN by independent particles, moved to HSE06's gap, without excitons, local fields, phonons or spin–orbit coupling", "program": "dft", "known_error": "In our tests on 54 crystals with direct gaps over 1.2 eV, it missed the refractive index measured below the gap by 3% on average, while Abbe numbers were about a quarter too high, and absorption near the edge was often only half the measured."}, "notes": ["The onsets share the error of HSE06's gap. In our tests on 19 crystals other than halides to which it gave over 6 eV, HSE06 missed the measured gap, mostly an edge of absorption, by 0.65 eV on average, and was usually too narrow.", "Coordinates of k are in the reciprocal axes of the conventional cell.", "The remaining notes are on the crystal's structure and ground state.", "The gap in r²SCAN is typically 20 to 30% too narrow, by our tests."], "structure": {"cell": {"a": 4.603, "c": 14.594}, "sites": [["Sc", "3a", 0, 0, 0], ["Al", "3b", 0, 0, 0.5], ["B", "6c", 0, 0, 0.2425], ["O", "18f", 0.0226, 0.3097, 0.2443]], "relaxed_in": "r²SCAN", "starting_structure": "a calculated one, made by putting other elements into a structure from the Materials Project or the Crystallography Open Database and relaxing it with the learned potential PET-OMat"}, "values": {"refractive_index_at_long_wavelengths": 1.77, "electronic_permittivity": 3.13, "refractive_index_at_589_nm": 1.79, "refractive_index_at_589_nm_by_polarisation": {"across c": 1.81, "along c": 1.75}, "birefringence_at_long_wavelengths": 0.054, "birefringence_at_589_nm": 0.055, "abbe_number": 63, "onset_of_direct_absorption_at_1_per_μm_eV": 6.77, "onset_above_band_gap_eV": 0.33, "onset_of_direct_absorption_at_10_per_μm_eV": 6.93, "direct_absorption_at_589_nm_per_μm": 0, "efficiency_of_an_ideal_solar_cell_0.5_μm_thick_by_direct_absorption_percent": 0.0}, "ground_state": {"method": "r²SCAN", "program": "dft", "energy_above_hull_meV_per_atom": 2, "magnetic_order": "none"}, "notes_on_the_results": {"notes": ["Every transition is moved up by 1.55 eV, which makes the least direct gap 6.75 eV, as in HSE06. The band gap in HSE06 is 6.44 eV, and without phonons nothing is absorbed between the two.", "The transition across r²SCAN's least direct gap, at a point near k = (0.51, −0.08, 0.78), is weak: its Kane energy 2|p|²/m is 0.03 eV, as a mean over polarisations (0.05 across c and 0.00 along c). The first transition at that point whose mean Kane energy is 1 eV or more lies 2.85 eV higher.", "The polarisations' onsets lie close together: their spread, from where one reaches 1 per μm to where all do, is 0.06 eV.", "Up to 14 eV, the mean ε₂, smoothed, has peaks of 2.2 at 7.5 eV, 2.9 at 9.6 eV and 4.5 at 10.8 eV."]}, "run_times": {"this_property": ["HSE06 single point with band energies (10 atoms, 4×4×4 k-mesh, bands at 3 k-points): 10 s on 16 vCPUs (Intel Xeon).", "r²SCAN single point with independent-particle optics, 2 runs (10 atoms, 200 k-points): 4 s (1 k-point for the optics, 22 empty bands) and 42 s (29 empty bands) on 4 vCPUs (AMD EPYC).", "Together these used 5.7 vCPU-minutes."]}}